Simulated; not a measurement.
{"material": "amorphous Fe₆₀Y₁₉B₁₄Si₇", "nominal_atomic_percent": {"B": 14.0, "Fe": 60.0, "Si": 7.0, "Y": 19.0}, "how_its_cells_were_made": "The learned potential PET-OMat-S 1.0 cooled 4 melts of about 100 atoms (starting temperature 3000 to 3200 K) at 82 to 89 K/ps, with its pressure corrected to DFT's, to 45% of their starting temperature, and then to 300 K in a few ps. VASP, in r²SCAN at one k-point, with collinear spin from a ferromagnetic start, then relaxed each glass's atoms and volume at 0 K. So fast a quench leaves more disorder than a real glass has, and the composition may really crystallise or unmix.", "cell": "Number 4 of 4. One cell's values scatter about the glass's.", "atoms_in_the_cell": {"B": 14, "Fe": 61, "Si": 7, "Y": 20}, "structure": {"method": "A learned potential's quench, relaxed in r²SCAN by VASP.", "cubic_cell_side_angstrom": 11.476, "positions_angstrom": {"B": [[0.7, 0.22, 11.25], [3.54, 11.44, 9.33], [7.71, 10.07, 2.5], [5.12, 8.81, 2.08], [5.4, 2.72, 1.84], [7.35, 10.84, 0.86], [6.42, 3.11, 10.62], [6.23, 4.74, 7.75], [10.64, 10.85, 0.06], [6.14, 5.78, 6.38], [9.42, 7.5, 5.31], [5.4, 9.18, 9.56], [11.11, 10.29, 8.44], [4.59, 8.91, 8.06]], "Fe": [[7.52, 4.09, 6.27], [0.64, 3.85, 7.98], [10.37, 3.91, 0.15], [4.31, 1.68, 10.32], [9.28, 2.92, 4.87], [8.78, 0.18, 11.16], [5.13, 0.33, 5.92], [7.14, 3.54, 1.14], [9.53, 3.87, 2.41], [3.21, 9.3, 9.53], [2.92, 7.67, 7.55], [6.46, 1.29, 9.48], [11.17, 8.15, 4.38], [4.86, 8.6, 0.03], [7.59, 3.58, 8.78], [9.01, 10.33, 8.07], [8.71, 1.06, 8.95], [9.32, 9.71, 3.79], [2.51, 8.09, 11.45], [1.67, 1.31, 1.33], [5.75, 10.73, 2.12], [10.46, 9.22, 6.49], [5.18, 10.97, 8.27], [2.11, 3.97, 5.84], [9.37, 5.34, 5.16], [10.4, 2.79, 9.49], [10.8, 1.62, 0.49], [7.07, 8.8, 0.92], [6.6, 8.52, 3.39], [5.09, 3.6, 9.11], [4.09, 1.15, 1.33], [4.52, 4.53, 6.62], [5.6, 1.38, 3.29], [2.66, 11.25, 11.19], [6.9, 10.8, 4.36], [7.33, 6.85, 5.04], [9.16, 0.13, 5.37], [6.11, 2.31, 7.25], [8.08, 9.15, 5.81], [8.41, 2.48, 11.01], [9.29, 9.76, 1.2], [4.9, 5.97, 4.69], [0.84, 9.66, 10.48], [1.11, 9.08, 8.03], [7.22, 11.38, 6.97], [7.06, 8.03, 10.22], [9.71, 4.1, 7.53], [10.74, 0.25, 9.74], [1.53, 11.47, 9.07], [4.73, 3.72, 0.2], [5.04, 10.87, 10.93], [3.06, 10.41, 7.25], [1.7, 8.83, 5.61], [4.82, 2.65, 5.18], [2.75, 6.3, 5.57], [0.8, 3.63, 1.49], [6.36, 1.27, 0.48], [1.67, 6.87, 9.48], [7.2, 10.45, 9.93], [6.76, 9.07, 7.94], [3.5, 9.98, 1.45]], "Si": [[11.25, 3.78, 5.82], [7.12, 1.63, 5.07], [8.6, 2.06, 6.94], [2.65, 5.1, 7.94], [10.77, 5.27, 9.48], [2.88, 5.56, 0.53], [0.04, 10.58, 4.8]], "Y": [[8.07, 5.41, 10.83], [0.11, 1.84, 3.63], [2.9, 7.56, 2.93], [8.95, 7.03, 2.6], [11.4, 1.04, 7.01], [4.86, 6.52, 9.27], [3.23, 1.94, 7.52], [3.33, 3.79, 3.02], [3.04, 0.07, 4.07], [9.89, 8.55, 10.02], [8.28, 6.67, 7.7], [0.17, 6.53, 6.91], [1.79, 3.17, 10.48], [0.56, 9.92, 1.99], [0.18, 6.5, 0.49], [0.36, 5.37, 3.63], [6.85, 4.21, 3.71], [4.96, 8.7, 5.6], [8.5, 1.12, 2.5], [5.56, 6.27, 1.52]]}}, "density": {"method": "The volume that VASP's r²SCAN gave after the learned potential's quench.", "known_error": "Against 31 measured amorphous metals it was 3% high on average, and its root-mean-square error in a change was 9%.", "g_per_cm3": 6.08}}